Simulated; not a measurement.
{"formula": "Cs3KTe2O8", "space_group": "P-3m1", "property": "relaxed structure and formation energy", "method": {"name": "r²SCAN", "program": "dft", "known_error": "On oxides and halides in our tests, it missed measured formation enthalpies by 0.07 eV per atom and volumes by 1% on average. Its competing phases and elements may have used any of our builds. Put on one zero, their energies agreed within 0.13 meV per atom in nine of ten, but about one magnetic run in fifty ended in another state."}, "notes": ["A learned potential took the relaxation's first steps, and DFT finished it. No distortion of lower symmetry was looked for, except any that an order of spins or orbitals brings, so the crystal may be unstable against one.", "The values with spin–orbit coupling rest on a further run, with no atom moved. All the others leave it out.", "The hull is built from a list of measured and predicted phases of these elements, in the same method. Most of those were relaxed by a learned potential and then loosely by DFT, which in a few left the potential's cell as it was.", "A label such as Cs1 counts that element's sites, in the structure's order.", "The formation energy is relative to bcc Cs, bcc K, trigonal Te and O₂ molecules.", "Our list of phases has no other structure of this formula, so none was compared.", "The gap in r²SCAN is typically 20 to 30% too narrow, by our tests."], "structure": {"cell": {"a": 6.557, "c": 8.414}, "sites": [["Cs", "1a", 0, 0, 0], ["Cs", "2d", "1/3", "2/3", 0.337], ["K", "1b", 0, 0, 0.5], ["Te", "2d", "1/3", "2/3", 0.7835], ["O", "2d", "1/3", "2/3", 0.9989], ["O", "6i", 0.1838, 0.8162, 0.7034]], "relaxed_in": "r²SCAN", "before_relaxation": {"source": "a calculated one from the Alexandria database", "space_group": "P-3m1", "cell": {"a": 6.705, "c": 8.568}, "sites": [["Cs", "1a", 0, 0, 0], ["Cs", "2d", "1/3", "2/3", 0.3282], ["K", "1b", 0, 0, 0.5], ["Te", "2d", "1/3", "2/3", 0.779], ["O", "2d", "1/3", "2/3", 0.9937], ["O", "6i", 0.1843, 0.8157, 0.7017]]}}, "values": {"formation_energy_eV_per_atom": -1.537, "energy_above_hull_meV_per_atom": 0, "cohesive_energy_eV_per_atom": 3.69, "band_gap_eV": 3.72, "gap_is_direct": false, "least_direct_gap_eV": 3.75, "density_g_per_cm3": 4.35, "volume_Å3_per_atom": 22.38, "magnetic_order": "none", "formation_energy_with_spin_orbit_eV_per_atom": -1.529, "band_gap_with_spin_orbit_eV": 3.72, "least_direct_gap_with_spin_orbit_eV": 3.73, "dimensions_of_bonding": 3, "is_polar": false, "nearest_neighbours_Å": {"Te–O": 1.81, "K–O": 2.7, "Cs–O": 2.85}, "neighbours": {"Cs1": "12 O (6 at 3.25 and 6 at 3.79 Å)", "Cs2": "10 O (1 at 2.85, 6 at 3.30 and 3 at 3.52 Å)", "K": "6 O at 2.70 Å [KO₆ octahedron, angles 84 to 96°]", "Te": "4 O (1 at 1.81 and 3 at 1.83 Å) [TeO₄ tetrahedron]", "O1": "1 Te at 1.81 Å and 4 Cs (1 at 2.85 and 3 at 3.79 Å)", "O2": "1 Te at 1.83 Å, 1 K at 2.70 Å and 4 Cs (1 at 3.25, 2 at 3.30 and 1 at 3.52 Å)"}, "shortest_distances_of_other_pairs_Å": {"Cs–Te": 3.76}, "lowest_mixture_of_other_formulas": [{"formula": "Cs2TeO4", "space_group": "Pnma", "share_of_atoms": 0.75, "formation_energy_eV_per_atom": -1.53, "structure_is_from": "the Materials Project"}, {"formula": "K2TeO4", "space_group": "C2/c", "share_of_atoms": 0.25, "formation_energy_eV_per_atom": -1.558, "structure_is_from": "our own calculations"}], "energy_above_that_mixture_meV_per_atom": 0}, "notes_on_the_results": {"notes": ["The relaxed crystal is itself among the listed phases, one from Alexandria.", "No moments survive from a start with parallel spins.", "The band gap is indirect, from K to Γ. The least direct gap lies at Γ."]}, "run_times": {"relaxation_and_ground_state": ["The learned potential PET-MAD, first guess at the structure, which DFT may not use (14 atoms): 12 s on 4 vCPUs (AMD EPYC).", "r²SCAN single point, 3 runs (14 atoms): from 7 s (18 k-points) to 22 s (144 k-points) on 4 vCPUs (Intel Xeon), summing to 43 s.", "r²SCAN relaxation (14 atoms, 36 k-points, 5 steps): 24 s on 4 vCPUs (Intel Xeon).", "r²SCAN single point with band energies, 2 runs (14 atoms, 36 k-points): 14 s (bands at 8 k-points) and 30 s (bands at 47 k-points) on 4 vCPUs (Intel Xeon).", "r²SCAN+SOC single point with band energies (14 atoms, 18 k-points, bands at 10 k-points): 8 s on 16 vCPUs (AMD EPYC).", "Together these used 10 vCPU-minutes."]}}